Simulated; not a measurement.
{"formula": "Re3B", "space_group": "Cmcm", "property": "relaxed structure and ground state", "method": {"name": "MS2", "program": "VASP 6.6.1", "in_general": "The crystal is relaxed with density functional theory in VASP, a plane-wave PAW code, using MS2, a meta-GGA functional, with spin. DFT starts from a learned potential's guess (PET-MAD or PET-OMat) where that lies near the starting structure, and from the starting structure too where the guess goes far. A few collinear magnetic orders are tried wherever a moment survives, and the relaxation keeps the starting symmetry unless such an order lowers it. All this is at 0 K, for perfectly ordered crystals, without zero-point energy, spin–orbit coupling, a Hubbard U or long-range dispersion forces. VASP gives the energies, forces and stresses, and our own optimiser moves the atoms and the cell, with the stress corrected for the finite cutoff. In our tests, runs on one structure settled in states up to 0.17 eV per atom apart, and volumes were up to 8% too small.", "caveats": ["This is the usual orthorhombic Re₃B. A monoclinic form has been made under high pressure, of which we have no coordinates."]}, "values": {"volume_Å3_per_atom": 12.15, "density_g_per_cm3": 19.45, "formation_energy_eV_per_atom": -0.159, "band_gap_eV": 0.0, "magnetic_order": "none"}, "structure": {"cell": {"a": 2.878, "b": 9.306, "c": 7.258}, "sites": [["Re", "4c", 0, 0.0751, 0.25], ["Re", "8f", 0, 0.3669, 0.0647], ["B", "4c", 0, 0.7544, 0.25]], "relaxed_in": "MS2", "starting_structure": "a measured one from the Crystallography Open Database", "before_relaxation": {"space_group": "Cmcm", "cell": {"a": 2.89, "b": 9.313, "c": 7.258}, "sites": [["Re", "4c", 0, 0.0738, 0.25], ["Re", "8f", 0, 0.3655, 0.062], ["B", "4c", 0, 0.756, 0.25]]}}, "measured": ["Measured at an unlisted temperature: a = 2.890 Å, b = 9.313 Å and c = 7.258 Å (Acta Chemica Scandinavica, 1960; COD 1511311). The relaxed volume is 0.5% smaller. In the measured cell, the relaxed fractional coordinates put every atom within 0.03 Å of its measured place."], "notes_on_the_results": {"notes": ["Relaxed Re₃B: space group Cmcm, 8 atoms in the primitive cell, 12.15 Å³ per atom, 19.45 g/cm³", "Neighbours: Re1 has 2 B at 2.20 Å (82° apart) and 12 Re at 2.75 to 3.03 Å. Re2 has 3 B (2 at 2.23 and 1 at 2.55 Å, the nearest two 80° apart) and 11 Re at 2.65 to 3.03 Å. B has 8 Re (2 at 2.20, 4 at 2.23 and 2 at 2.55 Å).", "Formation energy: −0.159 eV per atom, from hcp Re (space group P6_3/mmc) and α-rhombohedral B (space group R-3m).", "Magnetism: no moments. No lower state came from starting with parallel spins.", "Band gap (MS2): none, so it is a metal. The density of states at the Fermi level, averaged over about 0.1 eV, is 0.54 per eV per atom."]}, "run_times": {"this_calculation": ["VASP, MS2 single point, 4 runs (8 atoms): from 4.3 min (450 k-points) to 35 min (288 k-points, spin-polarised, light settings) on 4 vCPUs (AMD EPYC), summing to 55 min.", "The learned potential PET-OMat, finite-difference Hessian to precondition DFT's relaxation, 2 runs (8 atoms): 11 s each on 4 vCPUs.", "VASP, MS2 relaxation, 2 runs (8 atoms): 3.6 min (450 k-points, 3 steps) and 5.8 min (192 k-points, 8 steps) on 16 vCPUs.", "VASP, MS2 single point with band energies (8 atoms, 432 k-points, bands at 209 k-points): 17 min on 16 vCPUs (AMD EPYC).", "Together these used 11 vCPU-hours."]}}